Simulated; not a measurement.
{"formula": "C15H11AsOS2", "space_group": "Cc", "property": "refractive index and optical absorption", "method": {"name": "r²SCAN+rVV10 by independent particles, moved to HSE06's gap, without excitons, local fields, phonons or spin–orbit coupling", "program": "dft", "known_error": "In our tests on three crystals of molecules or rare-gas atoms the refractive index was 6 to 9% too high, partly because their relaxed cells are denser than the measured ones."}, "notes": ["Local fields, which are strong in a molecule or a molecular ion, would lower the index most along its bonds, and can halve the birefringence, though they hardly changed a carbonate's.", "The onsets rest on HSE06's gap, which is too narrow in such crystals, and leave out excitons, which lower a real edge and so take back much of that error, or reverse it. In our two tests, that gap lay 0.3 and 0.4 eV above the measured edge of absorption.", "The remaining notes are on the crystal's structure and ground state.", "In a crystal of molecules, the gap in r²SCAN+rVV10 was typically 35 to 45% narrower than by G₀W₀ in our tests."], "structure": {"cell": {"a": 10.6, "b": 16.283, "c": 8.111, "beta": 100.49}, "sites": [["C", "4a", 0, 0.0217, 0], ["C", "4a", 0.0094, 0.1917, 0.9621], ["C", "4a", 0.05, 0.3405, 0.3659], ["C", "4a", 0.0873, 0.3752, 0.6487], ["C", "4a", 0.0941, 0.0572, 0.9225], ["C", "4a", 0.0984, 0.1424, 0.9036], ["C", "4a", 0.1325, 0.3332, 0.5226], ["C", "4a", 0.1662, 0.3707, 0.8117], ["C", "4a", 0.1924, 0.0721, 0.397], ["C", "4a", 0.2755, 0.3224, 0.8259], ["C", "4a", 0.2883, 0.3652, 0.1002], ["C", "4a", 0.3445, 0.3188, 0.9921], ["C", "4a", 0.4119, 0.4281, 0.5588], ["C", "4a", 0.4153, 0.3431, 0.5404], ["C", "4a", 0.4445, 0.1118, 0.8747], ["H", "4a", 0.0135, 0.2578, 0.9453], ["H", "4a", 0.0664, 0.3123, 0.251], ["H", "4a", 0.1074, 0.104, 0.3299], ["H", "4a", 0.1727, 0.1691, 0.8449], ["H", "4a", 0.2026, 0.0834, 0.5316], ["H", "4a", 0.2771, 0.094, 0.3523], ["H", "4a", 0.3207, 0.375, 0.2329], ["H", "4a", 0.3394, 0.4561, 0.6192], ["H", "4a", 0.3666, 0.0949, 0.7757], ["H", "4a", 0.4318, 0.2839, 0.0322], ["H", "4a", 0.4944, 0.4559, 0.0158], ["As", "4a", 0.2875, 0.2713, 0.6114], ["O", "4a", 0.1854, 0.0139, 0.863], ["S", "4a", 0.1507, 0.4132, 0.0003], ["S", "4a", 0.4433, 0.0775, 0.075]], "relaxed_in": "r²SCAN+rVV10", "starting_structure": "a measured one from the Crystallography Open Database"}, "values": {"refractive_index_at_long_wavelengths": 1.92, "electronic_permittivity": 3.7, "refractive_index_at_589_nm": 2.02, "refractive_index_at_589_nm_by_polarisation": {"along b": 1.88, "at 10° from a": 2.04, "at 21° from c": 2.12}, "birefringence_at_long_wavelengths": 0.157, "birefringence_at_589_nm": 0.234, "abbe_number": 11, "onset_of_direct_absorption_at_1_per_μm_eV": 3.33, "onset_above_band_gap_eV": 0.05, "onset_of_direct_absorption_at_10_per_μm_eV": 3.4, "direct_absorption_at_589_nm_per_μm": 0, "efficiency_of_an_ideal_solar_cell_0.5_μm_thick_by_direct_absorption_percent": 1.9}, "ground_state": {"method": "r²SCAN+rVV10", "program": "dft", "energy_above_hull_meV_per_atom": 260, "magnetic_order": "none"}, "notes_on_the_results": {"notes": ["Every transition is moved up by 0.64 eV, which makes the least direct gap 3.33 eV, as in HSE06. The band gap in HSE06 is 3.28 eV, and without phonons nothing is absorbed between the two.", "The transition across r²SCAN+rVV10's least direct gap, at Γ, is allowed: its Kane energy 2|p|²/m is 1.07 eV, as a mean over polarisations.", "Some polarisation reaches 1 per μm at 3.33 eV, and at 4.09 eV all of them do, a spread of 0.76 eV. The first polarisation lies at 26° from c and the last along b, 90° apart.", "Up to 10 eV, the mean ε₂, smoothed by 0.1 eV, has 5 peaks, of which the lowest in energy and the most prominent are 4.8 at 3.6 eV, 3.2 at 4.6 eV, 3.7 at 5.3 eV and 3.4 at 6.6 eV."]}, "run_times": {"this_property": ["HSE06 single point with band energies (60 atoms, 3×3×3 k-mesh, bands at 6 k-points): 55 s on 32 vCPUs (AMD EPYC).", "r²SCAN+rVV10 single point with independent-particle optics (60 atoms, 30 k-points, 262 bands, k·p interpolation between the k-points): 45 s on 16 vCPUs (AMD EPYC).", "r²SCAN+rVV10 single point with independent-particle optics (60 atoms, 30 k-points, 1 k-point for the optics, 88 empty bands): 53 s on 16 vCPUs (Intel Xeon).", "Together these used 55 vCPU-minutes."]}}